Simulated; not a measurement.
{"material": "GaN with Mg on 16.7% of the cation sites and Si on 16.7% of the cation sites, stress-free", "wanted": "its permittivity, stiffness and piezoelectric constants", "series": ["GaN with 8 Mg on cation sites and 8 X on cation sites, in a cell of 48 formula units, stress-free: the element X changes", "GaN with n Mg on cation sites and n Si on cation sites, in a cell of 48 formula units, stress-free: the number n changes", "GaN with 8 X on cation sites and 8 Si on cation sites, in a cell of 48 formula units, stress-free: the element X changes"], "method": "Plane-wave PAW DFT in our DFT code, at 0 K, in a neutral periodic cell of 48 formula units, Ga32Mg8Si8N48, with a smooth cutoff centred at 570 eV (510 in HSE06). Structures were searched with the learned potential PET-MAD, and relaxed on the forces of r²SCAN+rVV10. The cations are in one fixed quasi-random arrangement. The cell's a and c are relaxed, and it keeps its hexagonal shape. Values in r²SCAN, PBEsol, LDA and HSE06 are each relaxed again in that functional, on its own lattice. Gaps are between the last filled and the first empty level on four k-points that include Γ, after a search for lower electronic states. Optical permittivities and Born charges are by perturbation theory, on k-points that our DFT code refines. The ions' harmonic response, the stiffness and the Berry phases are by finite differences on a shifted 2×2×2 k-mesh, and in HSE06 on those four points.", "definitions": "Permittivities are relative and at fixed strain, stiffnesses are at fixed field, and piezoelectric constants are the proper ones. All are those of one domain, with no part from moving walls, hopping defects or a change of phase. Axis 3 is c, from a cation to the anion that it bonds along c, and the tensors are averaged about it. d33f = e33/C33 and e31f = e31 − e33·C13/C33 are a clamped film's, kt² = e33²/(e33² + ε₀·ε33·C33), and the sound speed is the longitudinal one at open circuit. The effective polar frequency is that at which one vibration with all the Born charges' strength would give the ions' part of the permittivity. The shifts are means along axis 3, for a field or a strain along it, and linearity is tested only there. Coordinations are Hoppe's effective ones.", "known_errors": ["Mean errors of r²SCAN+rVV10 against measurements at room temperature, with marks that were set beforehand: undoped wurtzites' stiffness, 5% on 15 values (mark 10%); undoped wurtzites' piezoelectric constants, 17% on 6 values (mark 20%); undoped wurtzites' static permittivity, 8% on 5 values (mark 15%); d33 in wurtzite alloys other than AlScN, 57% on 4 values (mark 30%), which misses; their gain in d33, 37% on 6 changes with doping (mark 50%); wurtzites' optical permittivity, 12% on 11 values (mark 10%) and 37% on 5 changes with doping (mark 50%), which misses.", "For GaN alone, the sizes were off by these amounts: static permittivity +0 to +1% (2 values); stiffness −2 to +5% (5 values); optical permittivity +1% (1 value).", "Most alloys' measured values are films' or resonators', and laboratories differ by up to about half, so that error may not all be the method's. Strained films, GaN's piezoelectric constants and hosts other than AlN, GaN and ZnO weren't checked against measurements.", "Against denser k-meshes, in three alloys, the semilocal permittivities, stiffnesses and e33 moved by 0.2% at most, and the shears' e by under 2%.", "In 8 polar cells VASP, along our DFT code's patterns of shifts, differed on average by 12.6% in the ions' part of ε33, 1.2% in e33 and 0.3% in C33.", "In 12 nitride alloys, the standard deviation between two or three quasi-random arrangements was 0 to 8% in e33, 1 to 12% in d33f and 0 to 5% in ε33."], "phases": {"wurtzite": {"static_permittivity_33": {"r²SCAN+rVV10": 10.46, "r²SCAN": 10.56, "PBEsol": 11.14, "LDA": 10.7, "HSE06": 10.28}, "static_permittivity_11": {"r²SCAN+rVV10": 9.47, "r²SCAN": 9.54, "PBEsol": 10.07, "LDA": 9.71, "HSE06": 9.28}, "optical_permittivity_33": {"r²SCAN+rVV10": 5.19, "r²SCAN": 5.18, "PBEsol": 5.66, "LDA": 5.49, "HSE06": 4.93}, "optical_permittivity_11": {"r²SCAN+rVV10": 5.03, "r²SCAN": 5.01, "PBEsol": 5.47, "LDA": 5.31, "HSE06": 4.79}, "e33_C_per_m2": {"r²SCAN+rVV10": 0.92, "r²SCAN": 0.85, "PBEsol": 0.9, "LDA": 0.97, "HSE06": 0.88}, "e31_C_per_m2": {"r²SCAN+rVV10": -0.45, "r²SCAN": -0.42, "PBEsol": -0.45, "LDA": -0.49, "HSE06": -0.43}, "e15_C_per_m2": {"r²SCAN+rVV10": -0.31, "r²SCAN": -0.28, "PBEsol": -0.3, "LDA": -0.33, "HSE06": -0.29}, "d33_pm_per_V": {"r²SCAN+rVV10": 3.5, "r²SCAN": 3.2, "PBEsol": 3.7, "LDA": 3.7, "HSE06": 3.3}, "d31_pm_per_V": {"r²SCAN+rVV10": -1.7, "r²SCAN": -1.6, "PBEsol": -1.8, "LDA": -1.8, "HSE06": -1.6}, "d15_pm_per_V": {"r²SCAN+rVV10": -3.2, "r²SCAN": -2.9, "PBEsol": -3.5, "LDA": -3.6, "HSE06": -3.0}, "d33f_pm_per_V": {"r²SCAN+rVV10": 2.55, "r²SCAN": 2.38, "PBEsol": 2.67, "LDA": 2.69, "HSE06": 2.47}, "e31f_C_per_m2": {"r²SCAN+rVV10": -0.7, "r²SCAN": -0.65, "PBEsol": -0.7, "LDA": -0.76, "HSE06": -0.67}, "thickness_coupling_kt2_percent": {"r²SCAN+rVV10": 2.5, "r²SCAN": 2.1, "PBEsol": 2.4, "LDA": 2.7, "HSE06": 2.3}, "C33_GPa": {"r²SCAN+rVV10": 360, "r²SCAN": 356, "PBEsol": 339, "LDA": 362, "HSE06": 358}, "C11_GPa": {"r²SCAN+rVV10": 344, "r²SCAN": 341, "PBEsol": 322, "LDA": 343, "HSE06": 346}, "C12_GPa": {"r²SCAN+rVV10": 130, "r²SCAN": 126, "PBEsol": 123, "LDA": 133, "HSE06": 128}, "C13_GPa": {"r²SCAN+rVV10": 99, "r²SCAN": 95, "PBEsol": 94, "LDA": 102, "HSE06": 98}, "C44_GPa": {"r²SCAN+rVV10": 95, "r²SCAN": 95, "PBEsol": 88, "LDA": 92, "HSE06": 98}, "sound_speed_along_c_km_per_s": {"r²SCAN+rVV10": 8.45, "r²SCAN": 8.41, "PBEsol": 8.22, "LDA": 8.4, "HSE06": 8.44}, "gap_eV": {"r²SCAN+rVV10": 2.13, "r²SCAN": 2.12, "PBEsol": 1.62, "LDA": 1.84, "HSE06": 3.01}, "lattice_constants_A": {"r²SCAN+rVV10": [3.165, 5.124], "r²SCAN": [3.171, 5.135], "PBEsol": [3.172, 5.137], "LDA": [3.143, 5.093], "HSE06": [3.171, 5.127]}, "what_explains_them_in_r²SCAN+rVV10": {"c_over_a": 1.619, "mean_u": 0.3781, "least_and_most_buckling_of_a_column_A": [0.52, 0.77], "volume_per_cation_site_A3": 22.22, "density_g_per_cm3": 5.172, "by_element": {"Ga": {"coordination": 3.9, "bond_A": 1.938, "bader_charge_e": 1.66, "born_charge_11_33_e": [2.63, 2.76], "shift_against_N_pm_per_MV_per_cm": 0.26, "shift_against_N_pm_per_percent_of_strain": 0.82}, "Mg": {"coordination": 3.9, "bond_A": 2.033, "bader_charge_e": 1.7, "born_charge_11_33_e": [1.87, 2.0], "shift_against_N_pm_per_MV_per_cm": 0.25, "shift_against_N_pm_per_percent_of_strain": 1.33}, "Si": {"coordination": 3.9, "bond_A": 1.773, "bader_charge_e": 3.14, "born_charge_11_33_e": [3.15, 3.23], "shift_against_N_pm_per_MV_per_cm": 0.16, "shift_against_N_pm_per_percent_of_strain": 0.49}, "N": {"coordination": 3.7, "bond_A": 1.904, "bader_charge_e": -1.91, "born_charge_11_33_e": [-2.59, -2.71]}}, "largest_shear_stress_that_the_held_shape_leaves_GPa": 0.8, "effective_polar_frequency_11_33_per_cm": [564, 540], "ions'_part_of_the_permittivity_33": {"linear": 5.27, "between fields of ±1 MV/cm": 5.27}, "with_the_ions_clamped": {"e33_C_per_m2": -0.71, "C33_GPa": 461}, "ions'_part_of_e33_C_per_m2": {"linear": 1.63, "between strains of ±0.5%": 1.63}}}}, "changes": {"from": "GaN, stress-free", "the wurtzite phase's static permittivity along c": {"r²SCAN+rVV10": -0.08, "r²SCAN": -0.07, "PBEsol": -0.05, "LDA": 0.0, "HSE06": 0.0, "methods_agree_on_the_sign": "too close to tell"}, "the wurtzite phase's e33, in C/m²": {"r²SCAN+rVV10": 0.13, "r²SCAN": 0.12, "PBEsol": 0.15, "LDA": 0.16, "HSE06": 0.11, "methods_agree_on_the_sign": "yes"}, "the wurtzite phase's d33 with its plane clamped, in pm/V": {"r²SCAN+rVV10": 0.59, "r²SCAN": 0.56, "PBEsol": 0.71, "LDA": 0.71, "HSE06": 0.55, "methods_agree_on_the_sign": "yes"}, "the wurtzite phase's thickness coupling kt², in %": {"r²SCAN+rVV10": 0.9, "r²SCAN": 0.7, "PBEsol": 0.9, "LDA": 1.0, "HSE06": 0.7, "methods_agree_on_the_sign": "yes"}, "the wurtzite phase's C33, in GPa": {"r²SCAN+rVV10": -44, "r²SCAN": -43, "PBEsol": -43, "LDA": -47, "HSE06": -43, "methods_agree_on_the_sign": "yes"}}, "r²SCAN+rVV10_structure_of_the_wurtzite_phase": {"cell_A": [[9.494, 0.0, 0.0], [0.0, 10.963, 0.0], [0.0, 0.0, 10.249]], "fractional_positions": {"Ga": "0.9985 0.9927 0.9995; 0.1710 0.2486 0.0018; 0.0031 0.1653 0.2504; 0.0028 0.9965 0.5023; 0.1714 0.2511 0.5032; 0.0025 0.1660 0.7500; 0.1670 0.4175 0.7448; 0.9944 0.6661 0.2474; 0.1695 0.9158 0.2499; 0.0048 0.5004 0.5009; 0.0015 0.6665 0.7482; 0.1675 0.9111 0.7493; 0.3318 0.1636 0.2480; 0.4966 0.4195 0.2519; 0.4962 0.2498 0.5043; 0.3310 0.5025 0.0027; 0.4987 0.7479 0.9959; 0.5028 0.9209 0.2518; 0.5049 0.7540 0.5006; 0.5002 0.9137 0.7536; 0.8360 0.2523 0.9992; 0.6653 0.1695 0.2493; 0.6650 0.0029 0.5032; 0.8354 0.2478 0.5005; 0.6622 0.1715 0.7504; 0.8351 0.4172 0.7475; 0.6671 0.4985 0.0001; 0.8273 0.9181 0.2532; 0.6658 0.4999 0.5008; 0.8341 0.7530 0.5028; 0.6671 0.6656 0.7499; 0.8338 0.9201 0.7539", "Mg": "0.1658 0.4154 0.2479; 0.3336 0.9980 0.9915; 0.3335 0.9981 0.5040; 0.3371 0.1662 0.7517; 0.4994 0.4184 0.7476; 0.3330 0.6701 0.7438; 0.6648 0.0050 0.9953; 0.8288 0.7509 0.9970", "Si": "0.0012 0.5001 0.0006; 0.1703 0.7417 0.9996; 0.1600 0.7485 0.4968; 0.4980 0.2569 0.0019; 0.3356 0.6622 0.2499; 0.3263 0.4984 0.5022; 0.8342 0.4195 0.2479; 0.6679 0.6645 0.2552", "N": "0.9986 0.9949 0.1911; 0.1655 0.2440 0.1872; 0.0029 0.1654 0.4388; 0.1765 0.4248 0.4446; 0.0031 0.9996 0.6893; 0.1607 0.2542 0.6899; 0.0028 0.1649 0.9415; 0.1540 0.4236 0.9470; 0.9799 0.4985 0.1765; 0.1796 0.7372 0.1805; 0.0093 0.6694 0.4370; 0.1604 0.8947 0.4369; 0.9992 0.5016 0.6877; 0.1570 0.7484 0.6651; 0.0194 0.6538 0.9502; 0.1573 0.8887 0.9435; 0.3339 0.9950 0.1934; 0.5011 0.2569 0.1792; 0.3338 0.1734 0.4340; 0.4848 0.4305 0.4408; 0.3310 0.9906 0.7010; 0.5062 0.2505 0.6836; 0.3488 0.1838 0.9514; 0.4973 0.4117 0.9552; 0.3385 0.5152 0.1931; 0.5013 0.7309 0.2036; 0.3163 0.6610 0.4294; 0.5081 0.9128 0.4363; 0.3262 0.5009 0.6686; 0.5098 0.7492 0.6819; 0.3206 0.6684 0.9462; 0.5028 0.9057 0.9390; 0.6677 0.0047 0.1937; 0.8330 0.2680 0.1925; 0.6668 0.1728 0.4363; 0.8383 0.4198 0.4208; 0.6681 0.0033 0.6916; 0.8354 0.2512 0.6896; 0.6555 0.1910 0.9447; 0.8489 0.4265 0.9423; 0.6789 0.5055 0.2013; 0.8163 0.7429 0.2011; 0.6690 0.6640 0.4264; 0.8338 0.9176 0.4422; 0.6772 0.5028 0.6837; 0.8359 0.7500 0.6913; 0.6574 0.6570 0.9380; 0.8377 0.9203 0.9361"}}, "run_times": ["one phase's search with PET-MAD, and its r²SCAN+rVV10 relaxations in our DFT code, 2 runs (96 atoms): 163 to 224 s each on 8 vCPUs (AMD EPYC).", "r²SCAN+rVV10 relaxations and responses to fields and strains, for 1 phase, in our DFT code (96 atoms): 106 s on one H200.", "the phases relaxed again in r²SCAN, in our DFT code, with steps from PET-MAD (96 atoms): 52 s on 8 vCPUs (AMD EPYC).", "r²SCAN relaxations and responses to fields and strains, for 1 phase, in our DFT code (96 atoms): 71 s on one H200.", "the phases relaxed again in PBEsol, in our DFT code, with steps from PET-MAD (96 atoms): 30 s on 8 vCPUs (AMD EPYC).", "PBEsol relaxations and responses to fields and strains, for 1 phase, in our DFT code (96 atoms): 61 s on one H200.", "the phases relaxed again in LDA, in our DFT code, with steps from PET-MAD (96 atoms): 55 s on 8 vCPUs (AMD EPYC).", "LDA relaxations and responses to fields and strains, for 1 phase, in our DFT code (96 atoms): 55 s on one H200.", "HSE06 relaxations and responses to fields and strains, for 1 phase, in our DFT code (96 atoms): 221 s on one H100."]}